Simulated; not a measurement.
{"property": "core-level binding energies and their shifts (XPS)", "surface": "α-cristobalite SiO₂(101) with 4.9 single silanols per nm²", "species": "GeF4 (germanium tetrafluoride), after a reaction on the surface. It is split into F3GeHO (with OH from the slab, with no bond to the surface) and F (bonded to the surface's Si). Within the adsorbate 1 Ge–F bond opened. Within the slab 1 Si–O bond opened.", "structure_from": "r²SCAN+rVV10 in our DFT code relaxed it, after a search with a learned potential. That search was for the whole adsorbate and met this product on the way, so other products may lie lower, and the barrier to it wasn't calculated. In that functional it lies at -0.93 eV from the clean slab and the free adsorbate.", "series": ["Core levels of the products of the adsorption of compounds of Ge on α-cristobalite SiO₂(101) with 4.9 single silanols per nm², changing the ligands", "Core levels of the products of the adsorption of the compounds MF4 on α-cristobalite SiO₂(101) with 4.9 single silanols per nm², changing the central atom M", "Core levels of the products of the adsorption of GeF4 on the metals, nitrides and oxides that meet in selective deposition, changing the surface"], "slab": "The slab was cut from the bulk crystal, with two sheets of tetrahedra. Its lowest layers are held at the bulk's places, and their cut bonds are capped with H. Its top was annealed with the learned potential PET-MAD-S 1.6, and r²SCAN+rVV10 then chose among several forms. Here its cell has 64 O, 32 Si, 16 H, Ge and 4 F in all, on 1.63 nm², which makes 0.61 of the added species per nm².", "definition": "A binding energy is the energy that takes one electron out of that atom's core shell, with the other electrons relaxed and the nuclei held, as in the main line of an X-ray photoelectron spectrum (XPS). It counts from the clean face's vacuum level, with the substrate's own lines held where they are on the clean face, as spectra are aligned in practice. A measured spectrum counts from the sample's Fermi level, and so lies several eV lower, so it's the distances between the lines here, the substrate's included, that compare with one. A shift is this line less the other, so that a positive one is a higher binding energy. Its initial-state part is the change in the depth of the shell's Kohn–Sham level without a hole, and its final-state part is the rest, which is negative where the hole is better screened. Satellites, multiplets and vibrations are left out.", "method": "Plane-wave PAW DFT in VASP 6.6.1, in r²SCAN, HSE06 and PBEsol, all on that one structure, with a cutoff of 450 eV, real-space projectors, Gaussian smearing of 0.05 eV, the Γ point, and the Coulomb kernel cut off across the vacuum. The PAW files are O, Si_GW, H, Ge_d and F. Each energy is the difference of two self-consistent total energies, with and without the hole (ΔSCF). The hole is spherical and has no spin, and the rest of the core is frozen. The runs have no spin. The electron leaves the slab. Our own classical correction turns the thin slab, with a hole in every cell, into a thick solid with one hole. It treats the hole as a charge in a layered dielectric (after Komsa and Pasquarello, Phys. Rev. Lett. 110, 095505, 2013), whose permittivity is the slab's own answer to a field in r²SCAN. With a hole the bands' fillings are held, with few or no empty bands, so VASP's warnings of too few bands and of their order are expected. The energy is minimised until a step gains under 3 meV, or for at most 16 steps (twice, if those still gain over 30), in PBEsol from the ground state's orbitals, and then in each other functional from the last one's. That aims at the state which grows out of the ground state, though where the hole pulls an empty level down, electrons can drift into it. Ge's 3d shell is in the valence, so a hole in its 3p shell stands in for one in 3d. Charges are Bader's, from critic2, and count the hole's own. They're only a rough guide to a shift, since a hole makes its atom's basin swell, and the border between two atoms of one element moves easily. So a species' gain of Bader electrons overstates what the hole draws from the slab, most of all where its atom is bonded to the surface. A bond here is a distance within about 0.4 Å of the sum of two covalent radii.", "scale": "The calculation gives only differences, so each functional is made to match one measured line of each element, which no shift depends on: Ge 3d5/2 at 36.85 eV in GeH4 gas (our estimate from the unresolved doublet's 36.9 eV in Perry and Jolly, 1973, on a later calibration); F 1s at 694.31 eV in HF gas (as given by Beach, 1985); Si 2p3/2 at 107.1 eV in SiH4 gas (our estimate from the 107.3 eV that Ozaki et al., 2016 give for Si 2p, which we take for the doublet's centre); O 1s at 539.9 eV in H2O gas (as given by Ozaki et al., 2016).", "known_errors": "Our lab check was on OH, water and small molecules on oxides, half of them on TiO₂. r²SCAN missed 14 measured shifts between two lines of one element in one sample by 0.30 eV on average, or 11% of their mean size (HSE06 by 0.31 eV and PBEsol by 0.29 eV), and by 1.1 at most, and had the right sign in 14 of the 14 of 0.2 eV or more. It missed 4 distances between lines of unlike elements by 0.34 eV on average, or 0.16% (HSE06 by 0.26 eV and PBEsol by 0.53 eV), and by 0.5 at most. That met our own marks. It had no case like this one, with such a species on this sort of substrate, so these values' errors may be larger. On the molecules by which we chose the PAW files, r²SCAN's shifts differed on average from those of all-electron PySCF, whose whole core relaxes, by 0.04 eV for Ge (1%; 5 molecules; 0.10 eV in the final-state part alone), 0.03 eV for F (3%; 8 molecules; 0.01 eV in the final-state part alone), 0.18 eV for Si (7%; 6 molecules; 0.11 eV in the final-state part alone) and 0.03 eV for O (2%; 8 molecules; 0.05 eV in the final-state part alone). In tests on a few insulators and semiconductors, a line moved by 0.03 eV on average and 0.16 at most with the holes twice as far apart, at the same coverage (21 holes, in PBEsol); by 0.03 eV on average and 0.10 at most with a thicker slab (9 holes, in PBEsol); by 0.01 eV on average and 0.08 at most with a finer k-mesh (15 holes, in PBEsol); by 0.03 eV on average and 0.13 at most with a cutoff of 600 eV and exact projectors (9 holes, in r²SCAN). Between our thin slabs of one compound, the distance of the substrate's own lines from each other varies by up to about 0.4 eV (0.7 in SrTiO₃). No shift of a surface species from a free molecule was checked against measurements, and such a one also has the error of the face's vacuum level. The lines are for this coverage, and include the field of the species in the other cells. In three PBEsol tests outside metals, a quarter of the coverage moved a line by 0.14 to 0.37 eV, or 14 to 27% of the species' change to the vacuum level. A line also depends on its structure: bonds 0.02 Å shorter moved one molecule's Hf 4f by 0.22 eV.", "substrate": {"about": "Its own lines are of a hole on one atom near the clean slab's middle, which is only 4 Å under its outermost atoms, moved by their initial-state shifts to the mean of that element's atoms there.", "binding_energy_eV": {"Si 2p3/2": {"r²SCAN": 108.64, "HSE06": 108.69, "PBEsol": 108.4}, "O 1s": {"r²SCAN": 537.97, "HSE06": 537.95, "PBEsol": 537.94}}, "electronic_permittivity_in_the_slab's_middle_in_r²SCAN": 2.2, "change_of_the_vacuum_level_from_the_clean_face's_in_r²SCAN_eV": 0.4}, "lines": [{"line": "Ge 3d5/2", "atom": "Ge1", "which_is": "Ge in F3Ge, bonded to 3 F, and to O of the surface", "atoms_like_it_with_itself": 1, "bond_lengths_ang": {"F": [1.7, 1.7, 1.7], "surface O": [1.73]}, "height_over_the_clean_face's_outermost_heavy_atom_ang": 2.4, "binding_energy_eV": {"r²SCAN": 39.23, "HSE06": 39.41, "PBEsol": 39.06}, "shifts": [{"from": "free GeF4's Ge bonded to 4 F", "eV": {"r²SCAN": -1.84, "HSE06": -1.84, "PBEsol": -1.84}, "initial-state_part_in_r²SCAN_eV": -0.94, "final-state_part_in_r²SCAN_eV": -0.9}], "in_r²SCAN": {"bader_charge_without_and_with_the_hole_e": [2.63, 3.0], "species'_gain_of_bader_electrons_with_the_hole": 0.25, "correction_for_the_hole's_images_already_included_eV": 2.33}}, {"line": "F 1s", "atom": "F2", "which_is": "F, bonded to Si of the surface", "atoms_like_it_with_itself": 1, "bond_lengths_ang": {"surface Si": [1.59]}, "height_over_the_clean_face's_outermost_heavy_atom_ang": -0.4, "binding_energy_eV": {"r²SCAN": 692.57, "HSE06": 692.52, "PBEsol": 692.44}, "shifts": [{"from": "free GeF4's F bonded to Ge", "eV": {"r²SCAN": -1.28, "HSE06": -1.34, "PBEsol": -1.4}, "initial-state_part_in_r²SCAN_eV": -0.54, "final-state_part_in_r²SCAN_eV": -0.74}], "in_r²SCAN": {"bader_charge_without_and_with_the_hole_e": [-0.85, -0.02], "species'_gain_of_bader_electrons_with_the_hole": 0.16, "correction_for_the_hole's_images_already_included_eV": 2.02}}, {"line": "F 1s", "atom": "F3", "which_is": "F in F3Ge, bonded to Ge", "atoms_like_it_with_itself": 3, "bond_lengths_ang": {"Ge": [1.7]}, "height_over_the_clean_face's_outermost_heavy_atom_ang": 2.0, "binding_energy_eV": {"r²SCAN": 692.23, "HSE06": 692.24, "PBEsol": 692.19}, "shifts": [{"from": "free GeF4's F bonded to Ge", "eV": {"r²SCAN": -1.62, "HSE06": -1.62, "PBEsol": -1.64}, "initial-state_part_in_r²SCAN_eV": -0.84, "final-state_part_in_r²SCAN_eV": -0.78}], "in_r²SCAN": {"bader_charge_without_and_with_the_hole_e": [-0.69, 0.06], "species'_gain_of_bader_electrons_with_the_hole": 0.16, "range_of_the_like_atoms'_initial-state_shifts_from_this_one_eV": [-0.15, 0.05], "correction_for_the_hole's_images_already_included_eV": 2.31}}, {"line": "Si 2p3/2", "atom": "Si4", "which_is": "surface Si bonded to 3 O, and to F of the species", "atoms_like_it_with_itself": 1, "bond_lengths_ang": {"O": [1.6, 1.6, 1.61], "species F": [1.59]}, "height_over_the_clean_face's_outermost_heavy_atom_ang": -1.8, "binding_energy_eV": {"r²SCAN": 109.12, "HSE06": 109.18, "PBEsol": 108.84}, "shifts": [{"from": "the substrate's own line", "eV": {"r²SCAN": 0.48, "HSE06": 0.49, "PBEsol": 0.43}, "initial-state_part_in_r²SCAN_eV": 0.29, "final-state_part_in_r²SCAN_eV": 0.19}], "in_r²SCAN": {"bader_charge_without_and_with_the_hole_e": [3.24, 3.54], "correction_for_the_hole's_images_already_included_eV": 1.94}}, {"line": "O 1s", "atom": "O5", "which_is": "surface O bonded to H, and to Ge of the species", "atoms_like_it_with_itself": 1, "bond_lengths_ang": {"H": [0.98], "species Ge": [1.73]}, "hydrogen_bonds": ["donated to O, 1.79 Å from the H", "accepted from O, 1.85 Å from the H"], "height_over_the_clean_face's_outermost_heavy_atom_ang": 1.4, "binding_energy_eV": {"r²SCAN": 538.75, "HSE06": 538.78, "PBEsol": 538.73}, "shifts": [{"from": "the substrate's own line", "eV": {"r²SCAN": 0.78, "HSE06": 0.83, "PBEsol": 0.79}, "initial-state_part_in_r²SCAN_eV": 0.55, "final-state_part_in_r²SCAN_eV": 0.23}], "in_r²SCAN": {"bader_charge_without_and_with_the_hole_e": [-1.24, -0.76], "correction_for_the_hole's_images_already_included_eV": 2.25}}], "agreement_of_the_functionals": {"shifts_whose_sign_they_agree_on": 5, "shifts_whose_sign_they_disagree_on": 0, "their_mean_span": "0.05 eV, or 4% of the shifts' mean size"}, "clean_face's_top_atoms'_binding_energies_in_r²SCAN_eV": ["O bonded to H and Si, 0.3 Å deep: 538.52", "Si bonded to 4 O, 1.4 Å deep: 108.74", "O bonded to 2 Si, 1.3 Å deep: 538.13", "Si bonded to 4 O, 1.8 Å deep: 108.64", "O bonded to 2 Si, 1.9 Å deep: 538.04", "Si bonded to 4 O, 2.3 Å deep: 108.73", "O bonded to 2 Si, 2.9 Å deep: 537.98", "Si bonded to 4 O, 2.9 Å deep: 108.63"], "structure": {"about": "In Å, with z along the outward normal. The atoms with lines are numbered, and the rest of the species and the slab's nearest atoms follow.", "cell_ang": [[12.857, 0.0, 0.0], [-2.052, 12.692, 0.0], [0.0, 0.0, 23.0]], "atoms": ["Ge1 0.00 0.00 0.00", "F2 -0.53 -0.75 -2.73", "F3 -1.65 0.23 -0.32", "Si4 -0.61 -1.34 -4.20", "O5 0.95 1.07 -0.97", "F 0.19 0.35 1.65", "F 0.44 -1.63 -0.21", "H 1.67 0.59 -1.43", "O -2.12 -1.75 -4.54", "O 0.27 -2.68 -4.25", "O -0.02 -0.22 -5.19", "H -0.09 2.30 -1.87", "O 2.99 -0.28 -2.28", "O -0.76 2.87 -2.28", "Si -3.60 -1.10 -4.66", "Si 0.16 -4.25 -4.63", "Si 0.77 1.20 -5.21", "H -3.19 2.35 -2.23", "H 3.04 -1.24 -2.18", "O 1.96 1.22 -4.12", "O -3.43 0.45 -4.25"]}, "run_times": ["the ground state of a slab in VASP, in PBEsol and then r²SCAN and then HSE06, with its answer to a field (117 atoms): 2,318 s on 16 vCPUs (AMD EPYC).", "a core hole of a slab in VASP, in PBEsol and then r²SCAN and then HSE06, 5 runs (117 atoms): 641 to 1,045 s each on 16 vCPUs (AMD EPYC, Intel Xeon)."]}